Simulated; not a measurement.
{"formula": "Ti6C2O", "space_group": "P4_2/mnm", "property": "dilute substitutional solute", "of": {"solute": "Cu"}, "method": {"name": "r²SCAN supercell, relaxed in a fixed cell and corrected for its strain", "program": "dft", "known_error": "In pure non-magnetic metals, plain r²SCAN missed 22 measured heats of solution by 0.13 eV on average and up to 0.5, 32 changes of volume by 0.6 Å³ and up to 3.8, with transition metals' the worst, and 18 bindings with a vacancy by 0.07 eV and up to 0.2, and all three heats at saturation were 0.3 to 0.7 eV too high; no compound was checked."}, "notes": ["One atom of Cu took the place of one of Ti or C or O in a supercell of 72 atoms that repeats every 10.0 Å, and the atoms were relaxed in the fixed cell. Each of four unlike sites was calculated.", "An element's sites are numbered in the order in which the structure lists them."], "values": {"replaces": "Ti", "site": ["Ti", "8j", 0.296, 0.296, 0.3355], "heat_of_solution_from_its_element_eV": 2.42, "chemical_potential_of_the_replaced_atom_for_that_heat_from_its_element_eV": -0.11, "heat_of_solution_at_saturation_eV": 2.7, "change_of_volume_Å3_per_solute_atom": -1.0}, "structure": {"cell": {"a": 4.987, "c": 9.24}, "sites": [["Ti", "4f", 0.2987, 0.2987, 0], ["Ti", "8j", 0.296, 0.296, 0.3355], ["C", "4e", 0, 0, 0.3311], ["O", "2a", 0, 0, 0]], "relaxed_in": "r²SCAN", "starting_structure": "a calculated one from the Open Quantum Materials Database"}, "ground_state": {"method": "r²SCAN", "program": "dft", "energy_above_hull_meV_per_atom": 4, "magnetic_order": "none"}, "notes_on_the_results": {"notes": ["Its heat of solution on Ti2 is 2.42 eV, counted from fcc Cu (space group Fm-3m). That is for the growth of the host that favours the solute most, with a chemical potential, counted from the element at 0 K, of −0.11 eV for Ti, in equilibrium with solid Ti₃C₂ from Alexandria, solid Ti₃O from our own calculations and solid Ti₆C₃O₂ from Alexandria. The heat would be 2.49 eV on Ti1, 2.57 eV on C and 3.10 eV on O, in the growth that favours each. So those differences needn't be site preferences. The Cu prefers the site of Ti2 to that of C by 0.28 eV where the host is grown poorest in Ti, and the site of Ti2 to that of C by 0.06 eV where it is poorest in C or O. At saturation the heat on Ti2 is 2.70 eV, with chemical potentials, counted from the elements at 0 K, of −0.27 eV for Cu and −0.11 eV for Ti, in equilibrium with solid Ti₃C₂ from Alexandria, solid Ti₃O from our own calculations, solid Ti₆C₃O₂ from Alexandria and solid Ti₄Cu₂O from the Materials Project. That heat depends on how stable solid Ti₃C₂, solid Ti₃O and solid Ti₆C₃O₂ really are, for which only a predicted structure was used. The higher the heat at saturation, the less dissolves.", "With the Cu on Ti2, relaxing moves the nearest atoms: 2 C by 0.02 Å inwards; 1 O by 0.14 Å outwards. The Cu ends 0.38 Å off the site, and as nearest neighbours has 2 C at 1.95 Å and 1 O at 2.60 Å. By the cell's stress and the host's bulk modulus, each atom of Cu would shrink the crystal by 1.0 Å³, or 8% of a mean atom's volume. The Cu has next to no moment.", "On Ti1 the Cu would change the volume by −1.1 Å³, and has 2 C at 2.02 Å and 1 O at 2.44 Å. On C it would change the volume by +11.9 Å³, ends 0.73 Å off the site, and has 4 Ti at 2.19 to 2.50 Å. On O it would change the volume by +16.4 Å³, ends 0.50 Å off the site, and has 6 Ti at 2.19 to 2.54 Å.", "No site between the atoms was calculated. Each cell was relaxed again after the Cu had been pushed 0.3 Å off its place, so that no symmetry could hold it. That lowered the cell's energy by 0.20 eV for the lone Cu on C and 0.12 eV for the lone Cu on O, and the results above are for those forms. A lower form may still have been missed. Zero-point motion and the entropy of vibrations are left out."]}, "run_times": {"this_property": ["Choice of a supercell: 2 s on 16 vCPUs (AMD EPYC).", "r²SCAN single point (18 atoms, 576 k-points): 24 s on 4 vCPUs (AMD EPYC 9R45).", "r²SCAN single point, 14 runs: from 18 s (18 atoms, 576 k-points) to 7.0 min (72 atoms, 144 k-points) on 16 vCPUs (Intel Xeon), summing to 35 min.", "r²SCAN relaxation in a fixed cell, 14 runs (72 atoms, 16 k-points): from 28 s (6 steps) to 2.2 min (8 steps) on 16 vCPUs, summing to 17 min.", "Together these used 14 vCPU-hours.", "Its runs, timed or not, include those on the perfect crystal, but not any shared ones behind its elements' energies and its competing phases."]}}